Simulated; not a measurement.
{"formula": "Cs2CuCdBr6", "space_group": "I4/mmm", "property": "magnetic ground state among collinear orders", "method": {"name": "r²SCAN+rVV10", "program": "dft", "known_error": "On insulators without a U in our tests, it told rightly whether a magnet has a net moment or is an antiferromagnet in 124 of 135, missed measured ordered moments by 0.4 μB on average, and gave an order to 9 of 22 that really have none. Its competing phases and elements may have used any of our builds. Put on one zero, their energies agreed within 0.13 meV per atom in nine of ten, but about one magnetic run in fifty ended in another state."}, "notes": ["The moments are spins alone, and a site's is that within a sphere whose radius is about 0.4 of its atom's shortest bond.", "A label such as Br2 counts that element's sites, in the structure's order.", "Without a U, the gap in r²SCAN+rVV10 of a compound with moments on an open d shell can be several times too narrow."], "caution": "Some of these results are doubtful; see the notes after them.", "structure": {"cell": {"a": 7.518, "c": 11.116}, "sites": [["Cs", "4d", 0, 0.5, 0.25], ["Cu", "2a", 0, 0, 0], ["Cd", "2b", 0, 0, 0.5], ["Br", "4e", 0, 0, 0.2673], ["Br", "8h", 0.2303, 0.2303, 0]], "relaxed_in": "r²SCAN+rVV10", "starting_structure": "a calculated one from the Alexandria database"}, "values": {"magnetic_order": "antiferromagnetic", "kind_of_order_is_decided_in_this_method": true, "net_moment_μB_per_formula_unit": 0.0, "site_moments_μB": {"Cu": [0.46, -0.46], "Br2": [0.06, -0.06]}, "list_of_orders": [{"order": "spins opposed in half of the Cu–Cu pairs at 7.52 Å and half at 7.69 Å", "energy_meV_per_magnetic_atom": -4.2}, {"order": "the ground state's order (spins opposed in all of the Cu–Cu pairs at 7.52 Å and half at 7.69 Å)", "energy_meV_per_magnetic_atom": -3.9}, {"order": "parallel spins", "energy_meV_per_magnetic_atom": 0}, {"order": "spins opposed in none of the Cu–Cu pairs at 7.52 Å and all at 7.69 Å", "energy_meV_per_magnetic_atom": 7.6}]}, "ground_state": {"method": "r²SCAN+rVV10", "program": "dft", "energy_above_hull_meV_per_atom": 27}, "notes_on_the_results": {"notes": ["By their coarse meshes of k-points, the list's energies can be several meV off.", "Spins are opposed in all of the Cu–Cu pairs at 7.52 Å and in half at 7.69 Å. The spins form alternating (110) layers, 5.3 Å apart. With its spins parallel, the net moment is 1.00 μB per formula unit, which counts the spin outside the spheres too.", "This is the lowest state found from five collinear starts. The list's distances and energies, per Cu, are from rougher runs with fewer k-points, on the structure relaxed from parallel spins. With the full k-points, and relaxed only where that promised a gain, this state lies 3.7 meV per Cu below parallel spins. Relaxing this order promised next to no gain, so its structure is the one to which the parallel start relaxed. The order that is lowest in the list has no final run to set against this one, so the pattern of the opposed spins is in doubt. The list leaves out the state without moments, which lies at +143."]}}